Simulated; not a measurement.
{"formula": "ScRhIn2", "space_group": "Cmcm", "property": "electric field gradients and quadrupole couplings", "method": {"name": "r²SCAN", "program": "dft", "known_error": "In our tests on 74 crystals, 83 quadrupole couplings of various elements lay typically 10% from the measured ones, and within 25% four times in five, though small ones can be far off."}, "notes": ["The gradients are for atoms at rest. Vzz is the tensor's principal value of largest size. A coupling is the size of eQVzz/h, for the isotope's tabulated quadrupole moment Q (Stone, IAEA, INDC(NDS)-0833, 2021).", "Spin–orbit coupling is left out, which can move the gradients at and beside In. In our tests it moved some heavy elements' by next to nothing, and Bi's in Bi₂Se₃ by over half."], "caution": "Some of these results are doubtful; see the notes after them.", "structure": {"cell": {"a": 3.716, "b": 10.033, "c": 8.664}, "sites": [["Sc", "4c", 0, 0.0712, 0.25], ["Rh", "4c", 0, 0.7638, 0.25], ["In", "8f", 0, 0.3606, 0.0455]], "relaxed_in": "r²SCAN", "starting_structure": "a calculated one from the Alexandria database"}, "values": {"sites": {"Sc": {"Vzz_1e21_V_per_m2": 4.55, "asymmetry": 0.51, "isotope": "45Sc", "quadrupole_coupling_size_MHz": 24.2, "highest_NQR_line_MHz": 5.05}, "Rh": {"Vzz_1e21_V_per_m2": -5.23, "asymmetry": 0.58}, "In": {"Vzz_1e21_V_per_m2": -11.0, "asymmetry": 0.09, "Vzz_axis": "at 46° to its shortest bond (to Rh)", "isotope": "115In", "quadrupole_coupling_size_MHz": 205, "highest_NQR_line_MHz": 34.2}}}, "ground_state": {"method": "r²SCAN", "program": "dft", "energy_above_hull_meV_per_atom": 44, "magnetic_order": "none"}, "notes_on_the_results": {"notes": ["Among the atoms of In, Vzz lies along 2 different directions.", "By Löwdin's projections, In's p orbital along the axis of Vzz holds 0.88 electrons, and the two across it 0.72 each on average. These counts move charge from anions to cations, so they compare only between sites with like neighbours, and to about 0.03 electron. In our tests an imbalance of under 0.2 electron followed the gradient poorly.", "At Sc and Rh, a coarser mesh of k-points may change the gradient by up to a quarter, or by 0.04 × 10²¹ V/m² where it is small."]}, "run_times": {"this_property": ["r²SCAN single point with electric field gradients, 2 runs (8 atoms): 12 s (1,176 k-points) and 13 s (2,520 k-points) on 16 vCPUs.", "r²SCAN single point (8 atoms, 600 k-points): 50 s on 4 vCPUs (Intel Xeon).", "Together these used 10 vCPU-minutes."]}}